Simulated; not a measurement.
{"formula": "LiGaSi", "space_group": "F-43m", "property": "lattice thermal conductivity", "of": {"temperature_K": 600}, "method": {"name": "the phonons' Boltzmann equation with three-phonon, four-phonon and isotope scattering, and wave-like tunnelling between branches, on forces from r²SCAN", "program": "The DFT code, phono3py 4.13 and FourPhonon 1.3, with our own scripts for the force constants", "known_error": "In our test of r²SCAN near 300 K on 44 crystals that are bonded in three dimensions, it lay typically 13% above single crystals' measured values and 50% above polycrystals', and one in ten was off by a factor of 2."}, "notes": ["The crystal is taken as perfectly ordered, and any mixing of its elements on one kind of site, as in a solid solution, would usually lower the conductivity, and greatly if their masses differ widely.", "The conductivity is a mean over directions, for the perfect lattice as it is at 0 K, whether or not that survives to this temperature.", "The force constants were fitted to the forces in 78 randomly displaced supercells, with Born charges found by perturbation theory with r²SCAN.", "The strongest bonds set the cubic forces' share, which says little of a loosely held atom.", "The carriers' medians are weighted by the heat that each mode carries, and that of the free path needn't be the product of the other two. These medians follow whichever modes still carry the heat, so more scattering can raise them.", "Branches are counted from the lowest at each wavevector.", "The phonons' mesh has 4,913 wavevectors, and a listed mode's share of the heat is that of all its equivalent wavevectors together. The modes nearest Γ also stand for the longer waves that the mesh misses, so their shares, and those of the lowest frequencies, depend on the mesh. The four-phonon rates are sampled at random, so the lifetime and share of a mode that is scattered mostly that way can be far off.", "Tunnelling between branches is in the conductivity, and is left out of the shares of the heat and of the medians.", "Wavevectors q are in the reciprocal axes of the conventional cell.", "The remaining notes are on the crystal's structure and ground state.", "A real form can lie above another if it is made at high pressure or temperature. DFT can also misrank two forms, as r²SCAN puts rutile above anatase, and hcp Co above bcc."], "caution": "The crystal's structure or ground state is in some doubt; see the notes after the results.", "values": {"conductivity_W_per_m_K": 4.8, "isotopically_pure_conductivity_W_per_m_K": 4.9, "conductivity_in_100_nm_grains_W_per_m_K": 3.4, "frequency_below_which_heat_is_carried_in_100_nm_grains_cm-1": {"50%": 89, "90%": 165}, "percent_of_heat_by_the_lowest_three_branches_in_100_nm_grains": 93, "lattice_thermal_diffusivity_mm2_per_s": 2.0, "isochoric_heat_capacity_MJ_per_m3_K": 2.42, "heat_carriers": {"median_free_path_nm": 32, "median_speed_km_per_s": 3.3, "median_lifetime_ps": 6.8, "percent_of_heat_capacity_that_carries_half_the_heat": 0.8}, "frequency_below_which_heat_is_carried_cm-1": {"50%": 71, "90%": 140}, "percent_of_heat_by_frequency_cm-1": {"0 to 50": 35, "50 to 100": 38, "100 to 150": 19, "150 to 200": 3, "200 to 250": 0, "250 to 300": 2, "over 300": 3}, "percent_of_heat_by_branch": {"1": 24, "2": 30, "3": 41, "4": 1, "5": 1, "6": 2, "7 to 9": 1}, "modes_that_carry_the_most_heat": [{"branch": 3, "at": "q = (1/17, 1/17, 1/17)", "equivalent_wavevectors": 8, "frequency_cm-1": 39, "speed_km_per_s": 6.5, "lifetime_ps": 38, "percent_of_heat": 8.6}, {"branch": 3, "at": "q = (2/17, 0, 0)", "equivalent_wavevectors": 6, "frequency_cm-1": 40, "speed_km_per_s": 5.8, "lifetime_ps": 39, "percent_of_heat": 5.0}, {"branch": 1, "at": "q = (3/17, 1/17, 1/17)", "equivalent_wavevectors": 24, "frequency_cm-1": 41, "speed_km_per_s": 3.6, "lifetime_ps": 24, "percent_of_heat": 3.6}, {"branch": 2, "at": "q = (3/17, 1/17, 1/17)", "equivalent_wavevectors": 24, "frequency_cm-1": 42, "speed_km_per_s": 3.4, "lifetime_ps": 22, "percent_of_heat": 2.9}, {"branch": 3, "at": "q = (3/17, 1/17, 1/17)", "equivalent_wavevectors": 24, "frequency_cm-1": 68, "speed_km_per_s": 5.8, "lifetime_ps": 6.8, "percent_of_heat": 2.6}, {"branch": 1, "at": "q = (2/17, 2/17, 0)", "equivalent_wavevectors": 12, "frequency_cm-1": 31, "speed_km_per_s": 3.2, "lifetime_ps": 42, "percent_of_heat": 2.6}, {"branch": 2, "at": "q = (2/17, 2/17, 0)", "equivalent_wavevectors": 12, "frequency_cm-1": 39, "speed_km_per_s": 3.9, "lifetime_ps": 25, "percent_of_heat": 2.3}, {"branch": 3, "at": "q = (2/17, 2/17, 0)", "equivalent_wavevectors": 12, "frequency_cm-1": 59, "speed_km_per_s": 5.8, "lifetime_ps": 10, "percent_of_heat": 2.2}], "heat_capacity_weighted_anharmonic_linewidth_percent_of_frequency": 3.5, "that_linewidth_without_four_phonon_scattering_percent": 2.2, "cubic_forces_at_classical_thermal_displacements_percent_of_harmonic": 25, "four_phonon_percent_of_heat_carrying_phonons_scattering": 25, "tunnelling_percent_of_conductivity": 4}, "structure": {"cell": {"a": 5.828}, "sites": [["Li", "4a", 0, 0, 0], ["Ga", "4c", 0.25, 0.25, 0.25], ["Si", "4b", 0.5, 0.5, 0.5]], "relaxed_in": "r²SCAN", "starting_structure": "a calculated one from the Materials Project"}, "ground_state": {"method": "r²SCAN", "program": "dft", "energy_above_hull_meV_per_atom": 44, "magnetic_order": "none"}, "notes_on_the_results": {"notes": ["The conductivity would be 39% higher without four-phonon scattering, and 1% lower in the relaxation-time approximation.", "Our own correction for the longest sound waves, which phono3py's mesh samples poorly, gives 11% of the conductivity.", "The grains' walls are taken to scatter every phonon. The conductivity in grains includes 0.19 W/(m K) of tunnelling, which was calculated again with the walls' scattering added to the modes' widths.", "Tunnelling isn't calculated again for the mean values without four-phonon scattering and with one isotope of each element, but is held at 0.19 W/(m K).", "By the fitted force constants, the lowest optical mode at Γ is 323 cm⁻¹, with 73% of its kinetic energy on Si and 23% on Ga; and the lowest mode of the waves that double the cell, at L, is 78 cm⁻¹, moving the atoms mostly across the wavevector, with 74% of its kinetic energy on Ga and 17% on Si. A mode can be low because its atoms are heavy, so these shares needn't show which atom is held most loosely.", "A separate calculation of its harmonic spectrum, by frozen waves, found no imaginary mode at its own wavevectors.", "The remaining notes are on the crystal's structure and ground state.", "Another structure of this formula, one built by analogy with a form of LiGaGe, in space group P6_3mc, lies 37 meV per atom below the crystal.", "In r²SCAN, a gap as narrow as this crystal's is often half the real one, or less."]}, "run_times": {"this_property": ["Drawing of randomly displaced supercells: 1 s on 4 vCPUs (Intel Xeon).", "r²SCAN single point, 82 runs: from 4 s (21 atoms, 60 k-points) to 24 s (30 atoms, 100 k-points) on 16 vCPUs, summing to 13 min.", "r²SCAN DFPT permittivity and Born charges with their ground state (3 atoms, 7×7×7 k-mesh, 12×12×12 k-mesh for the density and further k-points of its own for the field's response): 25 s on 4 vCPUs (AMD EPYC).", "phono3py and FourPhonon, phonon Boltzmann transport with three-phonon scattering and randomly sampled four-phonon processes, after a fit of force constants to given forces (3 atoms, 4,913 three-phonon q-points): 88 s on 16 vCPUs (AMD EPYC).", "Together these used 3.8 vCPU-hours."]}}